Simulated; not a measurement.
{"formula": "ScFe2B6", "space_group": "Immm", "property": "altermagnetism and spin splitting", "method": {"name": "r²SCAN", "program": "dft", "known_error": "Its classing of a given order agreed with a second analysis for all 137 antiferromagnets in our tests, so it is as sure as the calculated order and structure."}, "notes": ["The remaining notes are on the crystal's structure and ground state.", "r²SCAN puts the magnetic metals Cr, Fe and Co too low in energy beside many of their compounds, so one that has been made can seem unstable, most of all where that element is among its competing phases.", "r²SCAN can give a metal moments that are too large, or that the real one lacks, and can choose the wrong order."], "values": {"is_altermagnet": false, "largest_spin_moment_within_a_sphere_μB": 1.33}, "structure": {"cell": {"a": 3.022, "b": 6.098, "c": 8.266}, "sites": [["Sc", "2a", 0, 0, 0], ["Fe", "4j", 0.5, 0, 0.346], ["B", "4h", 0, 0.1518, 0.5], ["B", "8l", 0, 0.2437, 0.3069]], "relaxed_in": "r²SCAN", "starting_structure": "a calculated one from the Alexandria database"}, "ground_state": {"method": "r²SCAN", "program": "dft", "energy_above_hull_meV_per_atom": 73, "magnetic_order": "antiferromagnetic"}, "notes_on_the_results": {"notes": ["In the calculated order, spins are parallel out to 3.02 Å, and opposed in half of the Fe–Fe pairs at 3.75 Å and in none at 3.95 Å. The real crystal's pattern can be another.", "It isn't an altermagnet, since a translation takes one spin's atoms to the other's, which makes the two spins' bands the same at every k-point. None of the orders that were searched is one."]}}